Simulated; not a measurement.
{"material": "amorphous Sb₄₀As₁₄Se₄₆", "family": "selector and phase-change alloys", "design": {"base": "Se", "second": "As", "second_percent": 14, "third": "Sb", "third_percent": 40, "fourth": null, "fourth_percent": 0}, "nominal_atomic_percent": {"As": 14.0, "Sb": 40.0, "Se": 46.0}, "method": "One cell of this glass, which learned potentials quenched from the melt and DFT then relaxed. One cell's values scatter about the glass's. The melts were cooled under a load, which was chosen to bring six trial glasses near their measured densities. So fast a quench leaves more disorder than a real glass has, and the composition may really crystallise or unmix. VASP then calculated the cells in r²SCAN+rVV10 at one k-point, without spin. A cell counts as relaxed if no force is over 0.15 eV/Å. A learned potential proposes how the ions follow a strain or a field, and directions in which it slides are pinned. That can leave one cell's modulus a fifth too high. The moduli are Voigt's averages, an upper bound. Neighbours are counted within 0.4 Å of the sum of their covalent radii but not across four-membered rings, and their means are over the atoms. The mean bond length averages each kind of bond's median. The formation energy is from the elements' crystals and molecules, whose runs had their own cutoff and k-meshes, with no correction. The electrons' responses are plain r²SCAN's. The spectrum is of independent electrons on a finer mesh, with the empty bands raised by HSE06's shift. Tauc's line is fitted where α is 100,000 to 400,000 per cm. The index is at 1550 nm, from that spectrum alone. The index leaves out the defects' absorption, below the Tauc gap or under 0.25 eV in r²SCAN. A nearly gapless cell's index can be a fifth from the others'.", "check_against_measurements": {"summary": "Against measurements on chalcogenide films and glasses, this method's mean error, and its root-mean-square error in a change, were: density 3% low and 4% (32 cases, and 1 with no value); Young's modulus 14% low and 20% (32 cases); index 7% high and 11% (18 cases); dielectric constant κ 4% high and 24% (8 cases, and 2 with no value); Tauc gap 22% low and 29% (27 cases). Over amorphous materials of all sorts, they were 1% high and 2% for 50 bond lengths, and 1% high and 13% for 53 coordination numbers. Between like materials the Tauc gap did no better than predicting no change. There were too few cases to judge dielectric constant κ. No formation energy or thermal conductivity was compared.", "properties": {"density": {"bar": "met", "least_change_taken_as_resolved": "10%"}, "Young's modulus": {"bar": "missed, with an error in a change of 20%, against a bar of 13% and 44% for predicting no change", "least_change_taken_as_resolved": "22%"}, "refractive index": {"bar": "missed, with an error in a change of 11%, against a bar of 3.5% and 22% for predicting no change", "least_change_taken_as_resolved": "13%"}, "mean bond length": {"bar": "missed, with an error in a change of 2.7% among films, against a bar of 2% and 22% for predicting no change", "least_change_taken_as_resolved": "4%"}, "mean coordination number": {"bar": "missed, with an error in a change of 13% (15% among films), against a bar of 10% and 69% for predicting no change", "least_change_taken_as_resolved": "17%"}}, "failed": {"Tauc gap, between like materials": "an error in a change of 29%, against a bar of 9% and 24% for predicting no change"}}, "atoms_in_the_cell": {"As": 14, "Sb": 40, "Se": 46}, "density_g_per_cm3": 5.315, "youngs_modulus_gpa": 22.381, "mean_coordination": 2.64, "mean_bond_length_angstrom": 2.656, "formation_energy_ev_per_atom": -0.103, "bulk_modulus_gpa": 17.402, "shear_modulus_gpa": 8.704, "failures": [], "structure_from_the_learned_potential": {"cubic_cell_side_angstrom": 14.345, "positions_angstrom": {"As": [[11.408, 7.376, 2.423], [13.088, 1.137, 2.835], [3.821, 5.459, 7.626], [6.469, 7.525, 5.012], [5.179, 6.66, 9.286], [5.006, 1.933, 6.502], [1.774, 1.876, 3.641], [5.771, 4.319, 6.486], [6.137, 8.476, 7.935], [1.33, 1.098, 5.963], [3.037, 14.172, 3.074], [9.687, 9.094, 2.883], [7.58, 12.443, 12.109], [2.748, 2.358, 7.474]], "Sb": [[0.766, 13.067, 2.077], [12.533, 3.774, 3.238], [7.504, 12.775, 5.44], [10.784, 2.57, 12.081], [8.085, 0.086, 13.79], [0.497, 9.611, 9.707], [7.863, 10.474, 13.933], [10.254, 6.434, 0.218], [6.975, 4.668, 8.903], [10.798, 4.749, 8.985], [5.344, 2.136, 12.212], [4.324, 6.062, 12.724], [1.613, 5.47, 3.252], [1.546, 1.061, 9.764], [2.417, 9.04, 12.893], [9.153, 7.85, 5.214], [13.442, 6.519, 7.531], [6.567, 0.678, 8.421], [0.791, 5.853, 11.243], [2.534, 13.094, 5.502], [11.637, 10.635, 3.927], [4.897, 12.494, 12.479], [13.095, 12.417, 9.662], [8.47, 1.857, 2.915], [12.69, 0.104, 5.351], [6.703, 5.119, 3.908], [9.696, 8.204, 11.038], [1.553, 13.712, 12.397], [6.152, 8.892, 2.73], [10.897, 9.559, 7.921], [2.377, 9.607, 3.387], [10.71, 0.256, 1.827], [13.255, 2.225, 9.202], [8.992, 2.617, 5.676], [7.12, 4.409, 0.103], [3.189, 7.476, 5.925], [13.321, 8.749, 1.034], [13.944, 1.77, 14.235], [6.698, 10.502, 9.665], [5.625, 12.604, 1.974]], "Se": [[10.739, 8.696, 13.359], [10.189, 10.644, 10.174], [8.18, 12.214, 1.689], [7.745, 6.827, 0.928], [0.048, 4.481, 1.387], [10.559, 13.056, 4.21], [5.303, 10.449, 0.064], [0.71, 4.891, 8.651], [1.086, 13.105, 8.656], [7.905, 1.735, 11.697], [0.263, 10.354, 12.256], [9.264, 5.072, 4.13], [5.257, 11.009, 4.065], [5.655, 0.799, 0.149], [4.279, 10.858, 10.543], [8.839, 0.123, 6.925], [2.361, 7.87, 10.387], [4.56, 0.246, 10.598], [12.393, 11.18, 1.518], [9.501, 2.622, 8.895], [3.844, 7.811, 2.155], [4.586, 4.649, 0.549], [13.512, 3.059, 11.793], [4.086, 9.493, 7.26], [2.211, 1.247, 14.039], [3.451, 3.558, 3.725], [6.491, 0.34, 3.789], [2.135, 10.962, 1.171], [2.95, 4.346, 11.316], [11.587, 2.587, 5.848], [0.093, 8.303, 3.353], [10.443, 5.113, 11.566], [12.943, 7.831, 9.867], [6.755, 5.221, 12.003], [14.314, 4.488, 5.059], [8.811, 6.349, 8.212], [10.927, 2.76, 0.324], [0.829, 8.352, 6.835], [1.461, 6.886, 13.913], [5.584, 12.87, 7.299], [8.847, 10.282, 6.498], [12.634, 11.373, 7.297], [11.645, 0.171, 9.4], [7.167, 8.722, 11.579], [13.401, 13.752, 13.161], [0.249, 12.123, 4.48]]}}, "structure_relaxed_by_dft": {"cubic_cell_side_angstrom": 14.397, "positions_angstrom": {"As": [[11.278, 7.294, 2.52], [13.222, 1.191, 2.773], [3.896, 5.48, 7.749], [6.454, 7.738, 5.054], [5.197, 6.742, 9.404], [5.035, 1.962, 6.535], [1.735, 1.792, 4.01], [5.889, 4.306, 6.749], [6.178, 8.463, 7.964], [1.411, 1.069, 6.375], [3.106, 14.212, 3.46], [9.71, 9.143, 2.982], [7.483, 12.637, 11.913], [2.938, 2.239, 7.832]], "Sb": [[0.965, 13.134, 2.218], [12.621, 3.794, 3.283], [7.499, 12.851, 5.166], [11.19, 2.448, 12.23], [8.202, 0.226, 13.55], [0.391, 9.582, 9.411], [7.877, 10.715, 13.808], [9.954, 6.426, 0.351], [7.191, 4.894, 9.131], [11.259, 4.452, 8.963], [6.045, 2.645, 11.66], [3.995, 6.196, 13.033], [1.722, 5.404, 3.369], [1.884, 0.676, 10.321], [2.266, 9.302, 12.705], [9.148, 7.958, 5.365], [13.41, 6.51, 7.407], [6.704, 0.549, 8.252], [0.687, 5.865, 11.157], [2.491, 13.06, 5.803], [11.752, 10.61, 3.981], [4.825, 12.757, 12.28], [12.9, 12.713, 9.888], [8.612, 1.807, 2.661], [12.706, 14.389, 5.218], [6.554, 5.259, 4.148], [9.58, 7.99, 11.157], [1.503, 13.227, 12.8], [6.244, 9.112, 2.724], [10.835, 9.564, 7.998], [2.38, 9.617, 3.403], [10.905, 0.364, 1.581], [13.414, 2.343, 9.217], [8.966, 2.599, 5.461], [6.66, 4.448, 0.753], [3.325, 7.455, 5.96], [13.234, 8.594, 1.086], [14.272, 1.713, 0.014], [6.73, 10.421, 9.768], [5.469, 12.702, 1.704]], "Se": [[10.705, 8.547, 13.505], [10.108, 10.44, 10.336], [8.069, 12.483, 1.495], [7.431, 7.053, 0.904], [0.211, 4.488, 1.468], [10.7, 13.05, 4.039], [5.367, 10.475, 0.017], [0.688, 4.923, 8.611], [0.915, 13.09, 8.899], [8.412, 1.649, 11.3], [0.005, 10.371, 12.093], [9.117, 5.149, 4.051], [5.088, 11.283, 3.907], [5.903, 1.418, 14.057], [4.276, 10.874, 10.55], [8.894, 0.069, 6.744], [2.29, 7.956, 10.326], [4.48, 0.13, 10.311], [12.506, 11.057, 1.54], [9.315, 2.958, 8.404], [3.986, 7.871, 2.22], [4.064, 4.619, 0.676], [13.833, 2.99, 11.774], [4.081, 9.503, 7.304], [2.296, 0.804, 0.047], [3.45, 3.444, 3.887], [6.559, 0.458, 3.626], [2.214, 11.035, 1.184], [2.918, 4.459, 11.4], [11.564, 2.551, 5.701], [0.105, 8.266, 3.364], [10.755, 4.909, 11.49], [12.902, 7.789, 9.751], [6.931, 4.955, 12.589], [0.005, 4.425, 5.136], [8.885, 6.659, 8.405], [11.096, 2.9, 0.403], [0.842, 8.307, 6.806], [1.562, 7.047, 13.88], [5.692, 12.844, 7.108], [8.821, 10.373, 6.54], [12.567, 11.471, 7.564], [11.564, 0.432, 9.331], [7.074, 8.65, 11.717], [13.392, 13.85, 13.317], [0.244, 12.15, 4.618]]}}, "run_times": ["melt and quench on a learned NEP in LAMMPS, and an anneal on PET-MAD-S 1.6, 6 runs (100 atoms): 969 to 1,056 s each on 4 vCPUs (AMD EPYC).", "r²SCAN+rVV10 relaxation in VASP, 6 runs (100 atoms): 610 to 2,009 s each on 16 vCPUs (AMD EPYC, Intel Xeon).", "r²SCAN response to a field in VASP, 3 runs (100 atoms): 1,134 to 2,168 s each on 16 vCPUs (Intel Xeon).", "r²SCAN+rVV10 force constants in VASP, 3 runs (100 atoms): 511 to 629 s each on 16 vCPUs (AMD EPYC, Intel Xeon).", "r²SCAN+rVV10 elastic constants in VASP, 6 runs (100 atoms): 760 to 1,451 s each on 16 vCPUs (AMD EPYC, Intel Xeon).", "HSE06 levels in VASP, 4 runs (100 atoms): 166 to 225 s each on 16 vCPUs (AMD EPYC, Intel Xeon).", "r²SCAN optical spectrum in VASP, 4 runs (100 atoms): 588 to 802 s each on 16 vCPUs (AMD EPYC).", "r²SCAN response to a field in VASP, with no result: 8,220 s on 16 vCPUs (AMD EPYC)."]}